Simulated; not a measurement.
{"formula": "ZnPdF6", "space_group": "R-3", "property": "Seebeck coefficient against doping and temperature", "of": {"carriers": "holes"}, "method": {"name": "Boltzmann equation at a constant relaxation time, on HSE06's bands with spin–orbit coupling, as our own script fitted them to its levels and r²SCAN's", "program": "The DFT code and BoltzTraP2 26.3.1"}, "notes": ["BoltzTraP2 interpolated the bands from 171 k-points that symmetry leaves distinct, and misses further points near the edges by about 1 meV.", "Each mass is that of one parabolic band with as many holes and the same conductivity or Seebeck coefficient.", "The values without an axis are for grains of all orientations side by side.", "While one sign of carrier conducts, the coefficient depends on how the relaxation time changes with energy, and not on its length. The second set of values has scattering in proportion to the density of states, which in doped crystals missed measurements by more, nearly always falling short, and sometimes had the wrong sign.", "Doping only moves the Fermi level in the static crystal's bands, which is crude at 10²¹ per cm³. Phonon drag and polarons are left out, and whether the crystal can be so doped or so heated isn't calculated.", "The remaining notes are on the crystal's structure and ground state.", "In our tests on compounds of Rh, Ir, Pd, Pt or Au with oxygen or a halogen, the gap in r²SCAN was typically 30 to 50% narrower than HSE06's, which may itself be too wide."], "caution": "Some of these results are doubtful; see the notes after them.", "values": {"net_doping_per_cm3": [1e+18, 1e+19, 1e+20, 1e+21], "seebeck_coefficient_microvolt_per_K": {"300 K": [751, 553, 355, 167], "600 K": [818, 620, 422, 225], "900 K": [854, 656, 457, 259]}, "seebeck_coefficient_with_scattering_by_density_of_states_microvolt_per_K": {"300 K": [694, 496, 299, 115], "600 K": [773, 574, 376, 181], "900 K": [819, 621, 422, 226]}, "seebeck_coefficient_by_axis_microvolt_per_K": {"a": {"300 K": [751, 552, 355, 167], "600 K": [819, 620, 422, 225], "900 K": [854, 655, 457, 259]}, "c": {"300 K": [751, 553, 355, 167], "600 K": [818, 620, 422, 224], "900 K": [854, 656, 458, 260]}}, "conductivity_over_relaxation_time_1e18_per_ohm_m_s": {"300 K": [0.0073, 0.073, 0.72, 6.8], "600 K": [0.0049, 0.049, 0.49, 4.6], "900 K": [0.0035, 0.035, 0.35, 3.3]}, "conductivity_over_relaxation_time_by_axis_1e18_per_ohm_m_s": {"a": {"300 K": [0.0064, 0.064, 0.63, 5.9], "600 K": [0.0044, 0.044, 0.43, 4.0], "900 K": [0.0031, 0.031, 0.31, 2.9]}, "c": {"300 K": [0.009, 0.09, 0.9, 8.4], "600 K": [0.0061, 0.061, 0.61, 5.7], "900 K": [0.0043, 0.043, 0.43, 4.1]}}, "fermi_level_below_the_valence_band_top_eV": {"300 K": [-0.16, -0.1, -0.04, 0.03], "600 K": [-0.39, -0.27, -0.15, -0.03], "900 K": [-0.64, -0.46, -0.28, -0.1]}, "conductivity_mass_in_electron_masses": {"300 K": [3.9, 3.9, 3.9, 4.2], "600 K": [5.7, 5.7, 5.7, 6.1], "900 K": [8.1, 8.1, 8.1, 8.6]}, "seebeck_mass_in_electron_masses": {"300 K": [7.3, 7.3, 7.3, 7.2], "600 K": [6.2, 6.2, 6.2, 5.9], "900 K": [5.4, 5.4, 5.4, 5.3]}, "highest_power_factor_over_relaxation_time_1e10_W_per_m_K2_s": {"300 K": 19, "600 K": 23, "900 K": 22}, "doping_at_that_power_factor_per_cm3": {"300 K": 1e+21, "600 K": 1e+21, "900 K": 1e+21}, "seebeck_coefficient_at_that_power_factor_microvolt_per_K": {"300 K": 167, "600 K": 225, "900 K": 259}, "gap_of_these_bands_eV": 3.87}, "structure": {"cell": {"a": 4.954, "c": 13.646}, "sites": [["Zn", "3a", 0, 0, 0], ["Pd", "3b", 0, 0, 0.5], ["F", "18f", 0.0102, 0.3594, 0.2485]], "relaxed_in": "r²SCAN", "starting_structure": "a measured one from the Crystallography Open Database"}, "ground_state": {"method": "r²SCAN", "program": "dft", "energy_above_hull_meV_per_atom": 0, "magnetic_order": "none"}, "notes_on_the_results": {"notes": ["The bands are r²SCAN's, corrected by a fit to HSE06's own levels at 52 k-points. Near the edges the fit misses a point that is left out of it by about 2 meV, on average.", "The bands have a gap of 3.87 eV, against a gap of 2.15 eV in r²SCAN with spin–orbit coupling.", "Within 0.3 eV of their top, the valence bands have maxima at the zone-boundary point k = (0, 0.5, 1) (3 valleys), at Γ (one valley, 0.24 eV lower) and at a point near k = (0.43, −0.14, 1.31) (6 valleys, 0.26 eV lower). Here k is in the reciprocal axes of the conventional cell. Valleys with a barrier of under 15 meV between them count as one.", "The highest power factor is sought among the dopings of 10¹⁷ to 10²¹ per cm³ that give the coefficient the carriers' own sign, and leave the Fermi level within 0.5 eV of the gap. At 300, 600 and 900 K it is still rising at one of those limits."], "on_the_method": {"known_error": "In our only tests with gaps over 1 eV in r²SCAN, on three oxides and TiCoSb, whose gaps reach 2.2 eV, it fell short of all 14 measured coefficients, typically by a third."}}, "run_times": {"this_property": ["r²SCAN+SOC single point with band energies, 2 runs (8 atoms, 100 k-points): 10 s (bands at 74 k-points) and 16 s (bands at 166 k-points) on 16 vCPUs (AMD EPYC).", "r²SCAN+SOC single point with band energies (8 atoms, 100 k-points, bands at 14 k-points): 17 s on 4 vCPUs (AMD EPYC).", "Gaussian-process model of a hybrid's correction to the bands, 3 runs: 1 s each on 4 vCPUs (Intel Xeon), summing to 3 s.", "HSE06+SOC single point with band energies, 2 runs (8 atoms, 4×4×4 k-mesh, light settings): 52 s (bands at 17 k-points) and 53 s (bands at 21 k-points) on 16 vCPUs (AMD EPYC).", "BoltzTraP2, band interpolation and Boltzmann transport (8 atoms, 7 bands, 171 irreducible k-points): 6 s on 4 vCPUs (Intel Xeon).", "BoltzTraP2, band interpolation and search for valleys (8 atoms, 7 bands, 171 irreducible k-points): 2 s on 4 vCPUs (Intel Xeon).", "Together these used 37 vCPU-minutes."]}}